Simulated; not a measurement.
{"material": "amorphous Si₅₅Zn₃₄P₁₁ oxide", "family": "silicate glasses and oxynitrides", "design": {"base": "Si", "second": "Zn", "second_percent": 34, "third": "P", "third_percent": 11, "fourth": null, "fourth_percent": 0, "nitrogen": 0}, "nominal_atomic_percent": {"O": 63.17, "P": 4.05, "Si": 20.26, "Zn": 12.52}, "method": "One cell of this glass, which learned potentials quenched from the melt and DFT then relaxed. One cell's values scatter about the glass's. Springs kept the hot anions from pairing. So fast a quench leaves more disorder than a real glass has, and the composition may really crystallise or unmix. VASP then calculated the cells in r²SCAN+rVV10 at one k-point, without spin. A cell counts as relaxed if no force is over 0.15 eV/Å. A learned potential proposes how the ions follow a strain or a field, and directions in which it slides are pinned. That can leave one cell's modulus a fifth too high. The moduli are Voigt's averages, an upper bound. Neighbours are counted within 1.32 times the cation's usual distance to its three nearest anions, and their means are over the cations. The mean bond length averages each kind of bond's median. The formation energy is from the elements' crystals and molecules, whose runs had their own cutoff and k-meshes, with no correction. The electrons' responses are plain r²SCAN's. The spectrum is of independent electrons on a finer mesh, with the empty bands raised by HSE06's shift. Tauc's line is fitted where α is 30,000 to 200,000 per cm, and no gap is given where it ends well below the cells' lowest transitions. The index is at 633 nm, from ε∞ in a finite field, with that spectrum's dispersion.", "check_against_measurements": {"summary": "Against measurements on dense films and bulk glasses of oxides and oxynitrides, this method's mean error, and its root-mean-square error in a change, were: density 1% low and 5% (45 cases); Young's modulus 18% low and 21% (29 cases); index 1% high and 3% (34 cases); dielectric constant κ 3% low and 37% (76 cases); Tauc gap 13% low and 23% (31 cases, and 1 with no value). Over amorphous materials of all sorts, they were 1% high and 2% for 50 bond lengths, and 1% high and 13% for 53 coordination numbers. No formation energy or thermal conductivity was compared.", "properties": {"density": {"bar": "met", "least_change_taken_as_resolved": "12%"}, "Young's modulus": {"bar": "missed, with an error in a change of 21% (23% among films), against a bar of 11% and 64% for predicting no change", "least_change_taken_as_resolved": "26%"}, "refractive index": {"bar": "missed, with an error in a change of 4.1% among films, against a bar of 3.5% and 19% for predicting no change", "least_change_taken_as_resolved": "7%"}, "dielectric constant κ": {"bar": "missed, with an error in a change of 37% (45% among films), against a bar of 15% and 90% for predicting no change", "least_change_taken_as_resolved": "57%"}, "Tauc gap": {"bar": "missed, with an error in a change of 23%, against a bar of 9% and 39% for predicting no change", "least_change_taken_as_resolved": "26%"}, "mean bond length": {"bar": "missed, with an error in a change of 2.7% among films, against a bar of 2% and 22% for predicting no change", "least_change_taken_as_resolved": "4%"}, "mean coordination number": {"bar": "missed, with an error in a change of 13% (15% among films), against a bar of 10% and 69% for predicting no change", "least_change_taken_as_resolved": "17%"}}}, "atoms_in_the_cell": {"O": 63, "P": 4, "Si": 20, "Zn": 13}, "density_g_per_cm3": 3.211, "youngs_modulus_gpa": 62.734, "mean_coordination": 4.054, "mean_bond_length_angstrom": 1.743, "formation_energy_ev_per_atom": -2.53, "static_dielectric_constant": 6.296, "refractive_index": 1.602, "tauc_gap_ev": 4.94, "bulk_modulus_gpa": 46.801, "shear_modulus_gpa": 24.571, "electronic_dielectric_constant": 2.529, "hse06_gap_between_levels_at_gamma_ev": 5.003, "failures": [], "structure_from_the_learned_potential": {"cubic_cell_side_angstrom": 11.022, "positions_angstrom": {"O": [[5.232, 9.545, 8.761], [9.717, 9.093, 8.375], [3.613, 10.881, 0.95], [2.706, 3.008, 8.502], [2.444, 3.876, 3.289], [7.83, 1.87, 2.844], [1.143, 5.691, 4.657], [9.394, 7.112, 10.147], [10.137, 5.616, 1.133], [1.276, 8.87, 0.907], [3.386, 5.887, 9.895], [1.342, 5.02, 7.435], [5.954, 3.04, 6.532], [9.196, 5.179, 5.29], [0.669, 7.472, 8.778], [3.764, 5.882, 4.386], [5.246, 1.554, 2.058], [6.337, 5.519, 5.683], [1.716, 1.074, 10.223], [10.464, 7.547, 5.48], [2.018, 8.042, 5.55], [7.861, 10.661, 1.444], [7.57, 4.721, 7.822], [6.232, 0.42, 5.425], [5.745, 4.635, 10.187], [6.532, 6.883, 3.688], [0.622, 7.841, 3.18], [1.643, 10.073, 3.1], [8.698, 4.488, 10.19], [4.49, 9.862, 3.956], [0.594, 4.679, 10.383], [5.763, 7.032, 9.349], [7.526, 6.042, 0.752], [8.421, 10.826, 9.849], [9.081, 10.756, 3.786], [4.989, 5.653, 1.458], [4.036, 10.253, 6.505], [1.661, 5.916, 1.318], [5.805, 3.521, 3.659], [1.857, 1.718, 2.255], [0.236, 2.815, 3.935], [0.54, 3.682, 1.623], [8.001, 10.762, 7.2], [4.901, 5.068, 7.801], [9.474, 6.559, 7.627], [4.138, 2.184, 10.673], [3.015, 7.989, 2.527], [4.105, 8.35, 10.884], [6.07, 0.583, 10.81], [0.777, 2.42, 6.81], [6.669, 3.531, 1.162], [9.887, 3.3, 8.279], [2.856, 3.775, 5.807], [7.494, 2.406, 8.883], [5.415, 7.877, 5.745], [3.808, 1.152, 4.679], [9.186, 2.067, 6.117], [10.062, 1.039, 1.592], [3.89, 0.76, 8.623], [6.712, 9.023, 10.795], [2.601, 9.511, 8.629], [7.899, 7.478, 5.756], [10.27, 0.645, 8.127]], "P": [[1.253, 2.97, 2.85], [6.514, 7.021, 5.194], [1.66, 8.74, 2.388], [0.558, 5.057, 0.811]], "Si": [[8.438, 3.742, 8.792], [8.952, 5.844, 0.005], [6.249, 5.047, 0.691], [10.073, 7.561, 8.739], [9.283, 6.567, 6.018], [2.543, 4.895, 4.604], [4.726, 10.895, 5.162], [7.329, 10.498, 10.981], [3.945, 10.252, 8.093], [1.888, 3.569, 7.186], [9.078, 10.574, 8.385], [6.209, 4.566, 6.978], [8.811, 0.545, 2.439], [2.955, 1.757, 9.5], [4.713, 0.945, 0.661], [0.827, 7.298, 4.714], [10.299, 2.054, 7.321], [4.835, 5.709, 9.275], [5.42, 8.489, 9.978], [6.438, 2.591, 2.504]], "Zn": [[7.225, 1.566, 6.878], [3.183, 0.172, 2.999], [6.015, 2.597, 10.001], [3.42, 6.782, 0.887], [4.685, 2.74, 5.101], [2.604, 9.605, 10.71], [5.317, 5.401, 3.36], [1.614, 5.753, 9.135], [0.641, 1.001, 0.738], [8.017, 10.619, 5.239], [3.846, 8.076, 4.457], [9.787, 3.489, 4.928], [1.718, 8.326, 7.407]]}}, "structure_relaxed_by_dft": {"cubic_cell_side_angstrom": 10.957, "positions_angstrom": {"O": [[5.215, 9.506, 8.715], [9.675, 9.038, 8.336], [3.57, 10.8, 0.928], [2.717, 3.038, 8.452], [2.452, 3.853, 3.242], [7.814, 1.867, 2.887], [1.115, 5.652, 4.592], [9.353, 7.08, 10.128], [10.073, 5.547, 1.165], [1.21, 8.82, 0.87], [3.353, 5.851, 9.834], [1.323, 5.013, 7.345], [5.908, 3.022, 6.481], [9.118, 5.151, 5.247], [0.694, 7.441, 8.745], [3.745, 5.881, 4.342], [5.235, 1.508, 2.071], [6.293, 5.508, 5.626], [1.689, 1.092, 10.144], [10.385, 7.515, 5.465], [1.995, 8.0, 5.491], [7.795, 10.609, 1.482], [7.52, 4.707, 7.766], [6.216, 0.407, 5.37], [5.707, 4.587, 10.105], [6.486, 6.941, 3.689], [0.557, 7.792, 3.133], [1.576, 10.013, 3.066], [8.647, 4.463, 10.131], [4.474, 9.787, 3.897], [0.567, 4.642, 10.314], [5.745, 6.983, 9.284], [7.467, 5.993, 0.78], [8.411, 10.775, 9.835], [9.055, 10.646, 3.798], [4.939, 5.582, 1.447], [4.015, 10.199, 6.452], [1.649, 5.855, 1.319], [5.776, 3.518, 3.638], [1.864, 1.684, 2.238], [0.263, 2.803, 3.923], [0.554, 3.618, 1.593], [7.941, 10.681, 7.19], [4.841, 5.054, 7.723], [9.436, 6.496, 7.615], [4.112, 2.183, 10.632], [2.949, 7.946, 2.49], [4.084, 8.296, 10.822], [6.034, 0.57, 10.738], [0.814, 2.384, 6.762], [6.64, 3.469, 1.142], [9.856, 3.299, 8.207], [2.86, 3.765, 5.749], [7.472, 2.38, 8.805], [5.36, 7.855, 5.774], [3.769, 1.141, 4.641], [9.141, 2.042, 6.065], [10.01, 1.039, 1.607], [3.884, 0.785, 8.566], [6.701, 8.952, 10.743], [2.583, 9.472, 8.572], [7.841, 7.456, 5.776], [10.229, 0.643, 8.088]], "P": [[1.266, 2.934, 2.829], [6.46, 7.024, 5.196], [1.596, 8.689, 2.348], [0.55, 5.001, 0.81]], "Si": [[8.403, 3.729, 8.725], [8.895, 5.806, 0.035], [6.203, 4.983, 0.679], [10.031, 7.515, 8.717], [9.217, 6.525, 6.009], [2.529, 4.883, 4.549], [4.707, 10.825, 5.104], [7.3, 10.431, 10.945], [3.932, 10.211, 8.038], [1.894, 3.563, 7.125], [9.037, 10.514, 8.361], [6.16, 4.549, 6.919], [8.774, 0.529, 2.471], [2.943, 1.778, 9.446], [4.679, 0.929, 0.67], [0.792, 7.257, 4.666], [10.262, 2.038, 7.261], [4.8, 5.67, 9.206], [5.405, 8.436, 9.923], [6.416, 2.561, 2.509]], "Zn": [[7.174, 1.553, 6.825], [3.133, 0.156, 2.973], [5.996, 2.548, 9.927], [3.39, 6.729, 0.883], [4.629, 2.74, 5.055], [2.555, 9.525, 10.614], [5.327, 5.408, 3.339], [1.593, 5.704, 9.069], [0.621, 1.006, 0.712], [7.998, 10.502, 5.259], [3.809, 8.027, 4.421], [9.709, 3.464, 4.86], [1.697, 8.297, 7.34]]}}, "run_times": ["melt and quench on the learned potential PET-MAD-S 1.6 (with VASP's single points, to correct its pressure), 6 runs (98 to 100 atoms): 5,337 to 7,757 s each on 4 vCPUs (AMD EPYC).", "r²SCAN+rVV10 relaxation in VASP, 6 runs (98 to 100 atoms): 488 to 1,727 s each on 16 vCPUs (AMD EPYC, Intel Xeon).", "r²SCAN response to a field in VASP, 4 runs (98 to 100 atoms): 1,098 to 2,400 s each on 16 vCPUs (AMD EPYC, Intel Xeon).", "r²SCAN+rVV10 force constants in VASP, 4 runs (98 to 100 atoms): 1,006 to 1,727 s each on 16 vCPUs (AMD EPYC, Intel Xeon).", "r²SCAN+rVV10 elastic constants in VASP, 5 runs (98 to 100 atoms): 1,805 to 2,602 s each on 16 vCPUs (AMD EPYC, Intel Xeon).", "HSE06 levels in VASP, 4 runs (98 to 100 atoms): 129 to 220 s each on 16 vCPUs (AMD EPYC, Intel Xeon).", "r²SCAN optical spectrum in VASP, 4 runs (98 to 100 atoms): 521 to 713 s each on 16 vCPUs (AMD EPYC, Intel Xeon).", "r²SCAN response to a field in VASP (again, by damped steps, as the Born charges had missed their sum rule), 2 runs (98 to 100 atoms): 1,378 to 2,626 s each on 16 vCPUs (AMD EPYC, Intel Xeon).", "r²SCAN+rVV10 elastic constants in VASP, with no result: 2,185 s on 16 vCPUs (Intel Xeon)."]}